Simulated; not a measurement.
{"formula": "Y5GaS5", "space_group": "C2/m", "property": "optical response and colour of a metal", "method": {"name": "r²SCAN", "program": "dft", "known_error": "In our tests on 21 metals, its reflectance near 633 nm missed the measured one by 4 percentage points in the median, but by 19 to 28 in copper, TiN and AuAl₂, and in an earlier test by 38 in VN."}, "notes": ["The spectrum is that of independent particles, without local fields or spin–orbit coupling. The free electrons' damping isn't calculated, but taken as 0.1 eV. The transitions between bands are smeared by 0.1 eV, and their lifetimes, which would smooth peaks and dips, are left out.", "A reflectance is a flat surface's at normal incidence, and the colour is that of its mirror reflection in daylight. They and ε are means over polarisations. The film is free-standing and has that mean ε, and the sunlight is AM1.5G. The sphere is far smaller than the wavelength, and a value for a range is a mean over photon energy. The dip is the lowest clear local minimum from 390 to 750 nm, and its place is only rough."], "structure": {"cell": {"a": 12.636, "b": 5.586, "c": 7.952, "beta": 108.47}, "sites": [["Y", "2a", 0, 0, 0], ["Y", "4i", 0.3349, 0, 0.6631], ["Y", "4i", 0.3397, 0, 0.1756], ["Ga", "2b", 0, 0.5, 0], ["S", "2d", 0, 0.5, 0.5], ["S", "4i", 0.1747, 0, 0.3328], ["S", "4i", 0.1737, 0, 0.8429]], "relaxed_in": "r²SCAN", "starting_structure": "a calculated one from the Alexandria database"}, "values": {"unscreened_plasma_energy_of_free_electrons_eV": null, "polarisation_of_plasmon_and_onset": "none, as they are those of the mean ε", "lowest_plasmon_eV": null, "interband_onset_eV": null, "reflectance_percent": {"450 nm": 23, "550 nm": 22, "633 nm": 23, "650 nm": 24}, "permittivity_at_633_nm": {"ε1": 4.2, "ε2": 4.7}, "dip_in_reflectance": {"wavelength_nm": 510, "reflectance_percent": 21}, "interband_ε2": {"0.5 eV": 19, "0.75 eV": 13, "1 eV": 11, "1.25 eV": 8.6, "1.5 eV": 7.2, "2 eV": 4.6, "3 eV": 5.1, "5 eV": 6.0}, "colour_CIELAB": {"L*": 54, "a*": 3, "b*": -2, "C*": 4}, "sunlight_absorbed_by_an_opaque_piece_percent": 70, "daylight_through_a_10_nm_film_percent": 64, "width_of_hyperbolic_range_eV": 0.0, "absorption_of_a_small_sphere_in_water_um2_per_um3": {"400 to 700 nm": 12, "700 to 1350 nm": 9.8}, "mean_interband_ε2_from_800_to_2500_nm": 11}, "ground_state": {"method": "r²SCAN", "program": "dft", "energy_above_hull_meV_per_atom": 66, "magnetic_order": "none"}, "notes_on_the_results": {"notes": ["In this method it is a semimetal, whose few free carriers depend on how the Fermi level is smeared. Their plasma energy comes out about 1.1 eV (1.2 at 32° from c, 1.1 along b and 1.0 at 50° from a), which is too rough to count as a value, and the plasmon gets none either.", "The mean ε₂ of the transitions between bands is already over 1 at 0.3 eV, the lowest energy that is looked at, so no onset is given.", "At 633 nm, depending on the polarisation, the reflectance runs from 22 to 25%, a contrast of 3 points.", "Between 0.5 and 5 eV, a small sphere of it in water absorbs with its most prominent peak at 1.75 eV, where its cross-section for each volume is 13 μm² per μm³ and ε is 1.5 + 5.8i for the polarisation that absorbs most. By 5 eV that cross-section has risen further, to 39. The sphere's plasmon needs ε₁ near −3.5 and a small ε₂.", "From 7.53 eV to 8 eV, the highest that is looked at, ε₁ is negative for one polarisation and positive for another. But to count as hyperbolic it has to be larger in size than ε₂ in both, and no such range is 0.05 eV wide. Within that stretch it comes nearest at 7.94 eV, where ε is −0.70 + 6.2i along a and 0.67 + 5.7i along b."]}, "run_times": {"this_property": ["r²SCAN single point with independent-particle optics (11 atoms, 240 k-points, 120-point k-mesh for the optics, 151 bands, k·p interpolation between the k-points): 30 s on 16 vCPUs (Intel Xeon)."]}}